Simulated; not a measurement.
{"material": "amorphous SiO₂/largely crystalline HfO₂ with an oxide layer of Ho", "family": "dipole layers between amorphous silica and largely crystalline hafnia", "design": {"dopant": "Ho", "codopant": null, "share": 50}, "added_cations_1e14_per_cm2": {"Ho": 7.26}, "method": "Learned potentials made this structure. NEP89 quenched the two films, and PET-MAD relaxed them, and then, with every mass set to 25 u, melted the middle of the stack at 5000 K, held it at 3200 K for 4.5 ps, cooled it to 1400 K in 9 ps and then to 100 K, and relaxed it. r²SCAN in our DFT code at 500 eV (PAW, Γ point, dipole correction) then relaxed it for up to 12 steps, towards 0.12 eV/Å. Atoms tagged 0 stayed where the potentials put them, and those tagged 2 moved as one body. The undoped stacks' and crystalline oxides' values were calculated beforehand in our DFT code, with the same PAW files. A threshold shift is the vacuum step of a blank, which is the same stack with a layer of HfO₂, less this stack's. The learned potential is poor for open 4f shells, so it melted Y in place of Ho, and only the DFT relaxation tells the two apart. There Ho is trivalent, with its 4f electrons held in the core, so their levels are left out of the gap.", "check_against_measurements": "This method missed its check: for six elements, differences between mean shifts were 0.32 V off, where 0.25 was allowed and predicting no change gives 0.44. That supports a large change's direction, and not its size. The other quantities are unchecked. No measured shift was compared for Ho.", "limits": "There is no silicon channel, gate metal or fixed charge, and the layer was put at the interface by hand. The potentials have no explicit long-range electrostatics. PET-MAD's energies favour large dipoles more than r²SCAN's do, so it probably exaggerates differences between layers. The slab's free faces can set its gap. The melt's height is fixed by an assumed volume for each oxide, which the added thickness mostly repeats.", "note": "This is one small glass. Its step scatters from glass to glass by 0.6 to 1.2 V, depending on the layer, so only the mean of many is a prediction. A state's shares are as our DFT code divides it among the atoms, and another division would give other shares.", "caution": "Some of these results are doubtful; see the notes after them.", "zero_of_the_shifts": "The blank only adds HfO₂ to HfO₂, which should shift nothing, yet its vacuum step lies 0.26 ± 0.05 V from that of the stack with no layer, for an unknown cause. So the zero of these shifts is unsure by about that much, and those from the blank were mostly more negative than the measured ones.", "threshold_shift_of_all_cells_V": {"mean": -0.288, "standard_error": 0.065, "cells": 128, "mean_from_the_stack_with_no_layer": -0.023}, "r2SCAN": {"vacuum_step_hafnia_less_silica_eV": -0.416, "slab_gap_eV": 3.954, "highest_filled_state_shares": {"Si": 0.0, "O": 0.95, "Hf": 0.04, "Ho": 0.0}, "lowest_empty_state_shares": {"Si": 0.03, "O": 0.56, "Hf": 0.29, "Ho": 0.12}, "threshold_shift_V": -1.064, "largest_force_left_eV_per_angstrom": 0.099, "dopants": {"Ho": {"effective_coordination_number": 5.41, "oxygen_bond_angstrom": 2.259, "share_of_its_oxygens_on_Si": 0.4, "share_of_its_oxygens_on_Hf": 0.7}}, "Si_O_Si_bridges": 41, "oxygens_on_one_Si": 14, "O_O_bonds": 0}, "structure_from_the_learned_potentials": {"cell_angstrom": [10.5, 10.5, 29.0], "elements": "Si O Si O O O O O O Si O O Si O O O Si O O O Si O O O Si O O O O O Si O Si Si Si Si Si Si O O O O O Si Si O O O Si O O Si O Si Si O O Si O Si O O O O Si O O O O O Si O O Hf O O O O O O O O Hf Hf O Hf O O Hf O O O O O O O O O Hf Hf Hf Hf Hf Hf Hf O Hf O O O O O Hf Hf Hf Hf O O O Hf O O O Hf O O O Hf O O O O O Hf Hf O O O O Hf O Hf O O Ho Ho O Ho O O O Ho O Ho O O O O O O Ho Ho Ho O", "tags": "00101001100001000111111100000101000011100011011011010110011001000110111021122122111211212121211222121211122111121121221122221122221212211212122111111111111111111111", "positions_angstrom": [[4.132, 8.754, 5.829], [2.688, 8.373, 5.127], [2.246, 1.287, 9.67], [7.721, 10.191, 6.19], [7.459, 5.988, 11.988], [3.812, 10.216, 6.436], [1.936, 1.716, 5.947], [4.246, 3.811, 10.367], [1.455, 7.183, 12.591], [5.612, 3.394, 6.54], [0.353, 2.418, 8.037], [10.269, 0.332, 6.543], [8.254, 7.881, 8.364], [9.526, 2.625, 10.23], [8.756, 3.938, 7.799], [3.432, 5.638, 8.247], [9.342, 2.672, 8.63], [1.954, 2.8, 10.208], [2.176, 4.997, 11.687], [5.662, 1.537, 9.937], [4.722, 7.912, 10.834], [6.657, 4.029, 10.532], [4.61, 7.776, 12.449], [1.291, 6.463, 9.794], [0.407, 1.832, 6.498], [3.043, 1.366, 8.216], [9.001, 9.326, 8.347], [4.945, 4.82, 6.117], [0.233, 7.231, 5.448], [8.798, 7.967, 12.597], [9.237, 6.753, 5.887], [3.432, 7.846, 9.839], [8.638, 3.799, 6.172], [2.546, 6.866, 8.872], [3.883, 5.871, 6.692], [1.753, 7.31, 5.974], [1.105, 6.2, 11.371], [4.931, 0.468, 10.951], [3.33, 0.58, 10.677], [9.83, 2.774, 5.671], [2.514, 5.866, 5.797], [5.71, 3.415, 8.145], [5.076, 2.537, 16.26], [4.088, 1.203, 16.209], [7.04, 8.724, 5.971], [5.401, 9.415, 10.62], [3.368, 1.525, 14.761], [8.46, 1.379, 8.152], [5.576, 3.132, 9.703], [0.801, 0.591, 10.026], [4.424, 7.41, 6.717], [8.69, 6.903, 11.401], [5.634, 8.903, 5.166], [6.104, 5.318, 11.369], [10.127, 1.272, 11.009], [9.16, 6.843, 7.51], [8.917, 5.226, 5.459], [2.884, 3.63, 11.203], [8.266, 7.379, 9.908], [3.354, 1.25, 6.648], [6.888, 8.104, 7.492], [9.998, 5.912, 11.495], [7.098, 3.296, 5.875], [4.581, 2.198, 6.136], [8.854, 0.055, 7.302], [5.404, 0.931, 12.434], [8.894, 0.357, 11.407], [1.863, 7.658, 7.594], [7.452, 2.656, 13.685], [5.533, 6.533, 10.424], [5.002, 8.759, 16.554], [8.114, 7.74, 5.224], [9.133, 1.54, 23.819], [0.631, 1.143, 17.474], [1.381, 3.115, 17.737], [6.324, 1.538, 23.869], [9.134, 5.043, 23.817], [9.923, 8.617, 15.701], [1.394, 3.289, 22.057], [3.89, 8.539, 23.82], [5.052, 6.711, 19.323], [5.016, 3.488, 18.858], [1.628, 2.143, 13.868], [10.428, 10.287, 23.446], [8.57, 0.716, 14.944], [8.501, 5.474, 16.627], [3.884, 1.545, 23.815], [7.799, 5.617, 20.097], [7.762, 1.54, 22.346], [4.968, 0.486, 19.148], [3.925, 6.788, 21.86], [3.211, 5.56, 17.693], [9.14, 8.541, 23.82], [3.851, 4.626, 15.197], [1.038, 7.0, 18.965], [3.881, 5.043, 23.82], [6.323, 5.038, 23.87], [3.919, 3.296, 21.86], [4.85, 4.503, 17.179], [5.178, 6.79, 23.446], [1.19, 3.227, 19.731], [2.513, 5.041, 22.344], [5.23, 2.126, 20.149], [9.771, 6.378, 19.833], [3.124, 6.638, 19.546], [6.644, 3.29, 22.056], [10.431, 6.79, 23.441], [6.53, 5.561, 17.271], [2.798, 8.568, 20.219], [4.888, 7.668, 15.31], [2.703, 1.606, 20.171], [9.17, 3.288, 21.862], [9.164, 2.591, 14.744], [3.143, 10.245, 19.138], [7.761, 5.04, 22.346], [6.91, 7.077, 19.043], [9.173, 10.288, 21.862], [1.075, 5.04, 23.867], [8.731, 3.513, 16.354], [8.256, 9.587, 16.079], [1.074, 1.539, 23.873], [6.33, 8.541, 23.871], [6.648, 10.289, 22.054], [5.174, 3.29, 23.444], [2.47, 4.884, 20.274], [1.886, 6.966, 15.24], [6.649, 6.791, 22.059], [5.181, 10.288, 23.444], [1.398, 10.29, 22.058], [3.924, 10.286, 21.863], [8.821, 6.917, 18.089], [9.174, 6.791, 21.86], [10.472, 1.62, 19.382], [2.517, 8.541, 22.346], [2.51, 1.54, 22.346], [7.224, 1.594, 20.25], [10.278, 4.574, 19.641], [1.4, 6.792, 22.052], [8.187, 6.254, 14.865], [10.424, 3.288, 23.446], [5.262, 5.024, 12.743], [7.766, 8.54, 22.347], [1.081, 8.538, 23.869], [1.243, 9.898, 18.19], [6.632, 7.322, 13.788], [3.424, 6.522, 13.862], [2.925, 0.995, 17.312], [7.498, 0.4, 13.005], [10.43, 5.911, 16.309], [0.333, 1.704, 12.447], [7.875, 8.542, 20.116], [1.697, 4.735, 16.239], [0.632, 3.768, 14.378], [1.147, 7.995, 17.076], [7.143, 9.23, 14.412], [3.157, 2.897, 12.62], [9.157, 0.208, 17.508], [0.511, 1.441, 15.443], [4.982, 10.343, 16.042], [3.72, 8.655, 17.603], [10.282, 7.056, 14.217], [8.701, 0.167, 19.638], [5.1, 2.984, 13.875], [6.562, 8.607, 17.204]]}, "structure_after_r2SCAN": {"cell_angstrom": [10.5, 10.5, 29.0], "elements": "Si O Si O O O O O O Si O O Si O O O Si O O O Si O O O Si O O O O O Si O Si Si Si Si Si Si O O O O O Si Si O O O Si O O Si O Si Si O O Si O Si O O O O Si O O O O O Si O O Hf O O O O O O O O Hf Hf O Hf O O Hf O O O O O O O O O Hf Hf Hf Hf Hf Hf Hf O Hf O O O O O Hf Hf Hf Hf O O O Hf O O O Hf O O O Hf O O O O O Hf Hf O O O O Hf O Hf O O Ho Ho O Ho O O O Ho O Ho O O O O O O Ho Ho Ho O", "tags": "00101001100001000111111100000101000011100011011011010110011001000110111021122122111211212121211222121211122111121121221122221122221212211212122111111111111111111111", "positions_angstrom": [[4.132, 8.754, 5.829], [2.688, 8.373, 5.127], [2.213, 1.23, 9.645], [7.721, 10.191, 6.19], [7.482, 5.914, 11.914], [3.812, 10.216, 6.436], [1.936, 1.716, 5.947], [4.238, 3.754, 10.298], [1.494, 7.141, 12.52], [5.612, 3.394, 6.54], [0.353, 2.418, 8.037], [10.269, 0.332, 6.543], [8.254, 7.881, 8.364], [9.518, 2.598, 10.223], [8.756, 3.938, 7.799], [3.432, 5.638, 8.247], [9.342, 2.672, 8.63], [1.927, 2.74, 10.186], [2.217, 4.973, 11.601], [5.619, 1.46, 9.86], [4.769, 7.846, 10.784], [6.66, 3.93, 10.515], [4.687, 7.696, 12.388], [1.27, 6.445, 9.748], [0.407, 1.832, 6.498], [3.043, 1.366, 8.216], [9.001, 9.326, 8.347], [4.945, 4.82, 6.117], [0.233, 7.231, 5.448], [8.828, 7.887, 12.555], [9.237, 6.753, 5.887], [3.438, 7.814, 9.844], [8.638, 3.799, 6.172], [2.546, 6.866, 8.872], [3.883, 5.871, 6.692], [1.753, 7.31, 5.974], [1.121, 6.156, 11.321], [4.9, 0.392, 10.884], [3.292, 0.487, 10.632], [9.83, 2.774, 5.671], [2.514, 5.866, 5.797], [5.71, 3.415, 8.145], [5.081, 2.417, 16.077], [4.1, 1.078, 16.03], [7.04, 8.724, 5.971], [5.416, 9.357, 10.547], [3.375, 1.397, 14.587], [8.46, 1.379, 8.152], [5.571, 3.06, 9.681], [0.762, 0.533, 9.96], [4.424, 7.41, 6.717], [8.716, 6.837, 11.36], [5.634, 8.903, 5.166], [6.122, 5.25, 11.311], [10.07, 1.188, 10.943], [9.16, 6.843, 7.51], [8.917, 5.226, 5.459], [2.885, 3.583, 11.139], [8.27, 7.349, 9.889], [3.354, 1.25, 6.648], [6.888, 8.104, 7.492], [10.021, 5.836, 11.466], [7.098, 3.296, 5.875], [4.581, 2.198, 6.136], [8.854, 0.055, 7.302], [5.365, 0.867, 12.357], [8.824, 0.275, 11.28], [1.863, 7.658, 7.594], [7.412, 2.518, 13.554], [5.554, 6.457, 10.343], [5.002, 8.644, 16.38], [8.114, 7.74, 5.224], [9.133, 1.42, 23.573], [0.631, 1.029, 17.294], [1.395, 2.994, 17.534], [6.324, 1.418, 23.623], [9.134, 4.923, 23.571], [9.962, 8.507, 15.537], [1.394, 3.169, 21.812], [3.889, 8.419, 23.574], [5.059, 6.557, 19.052], [5.052, 3.39, 18.652], [1.632, 2.025, 13.74], [10.428, 10.167, 23.2], [8.6, 0.584, 14.744], [8.542, 5.306, 16.467], [3.884, 1.425, 23.569], [7.799, 5.507, 19.854], [7.761, 1.42, 22.1], [4.974, 0.396, 18.903], [3.925, 6.668, 21.614], [3.206, 5.444, 17.496], [9.14, 8.421, 23.574], [3.849, 4.512, 15.031], [1.048, 6.89, 18.753], [3.881, 4.923, 23.575], [6.323, 4.918, 23.624], [3.919, 3.176, 21.614], [4.856, 4.415, 16.991], [5.178, 6.67, 23.2], [1.162, 3.125, 19.52], [2.513, 4.921, 22.098], [5.247, 2.016, 19.928], [9.77, 6.279, 19.6], [3.133, 6.523, 19.338], [6.644, 3.17, 21.811], [10.431, 6.67, 23.196], [6.551, 5.444, 17.015], [2.81, 8.448, 19.993], [4.904, 7.522, 15.164], [2.69, 1.491, 19.934], [9.17, 3.168, 21.617], [9.183, 2.463, 14.53], [3.148, 10.147, 18.948], [7.761, 4.92, 22.1], [6.914, 6.977, 18.813], [9.173, 10.168, 21.616], [1.074, 4.92, 23.621], [8.799, 3.353, 16.166], [8.29, 9.473, 15.907], [1.074, 1.419, 23.627], [6.33, 8.421, 23.626], [6.647, 10.169, 21.808], [5.174, 3.17, 23.198], [2.456, 4.761, 20.037], [1.915, 6.831, 15.112], [6.649, 6.671, 21.813], [5.181, 10.168, 23.198], [1.397, 10.17, 21.812], [3.924, 10.166, 21.617], [8.815, 6.811, 17.864], [9.174, 6.671, 21.614], [10.456, 1.505, 19.184], [2.516, 8.421, 22.1], [2.51, 1.42, 22.101], [7.237, 1.471, 20.003], [10.263, 4.476, 19.338], [1.4, 6.672, 21.806], [8.249, 6.076, 14.701], [10.424, 3.168, 23.2], [5.279, 4.96, 12.678], [7.766, 8.42, 22.101], [1.081, 8.418, 23.623], [1.244, 9.787, 18.012], [6.665, 7.186, 13.73], [3.462, 6.417, 13.754], [2.925, 0.868, 17.116], [7.448, 0.289, 12.894], [10.459, 5.811, 16.157], [0.251, 1.598, 12.388], [7.893, 8.436, 19.882], [1.711, 4.628, 16.076], [0.663, 3.672, 14.226], [1.19, 7.898, 16.898], [7.136, 9.112, 14.273], [3.165, 2.84, 12.535], [9.166, 0.103, 17.31], [0.507, 1.321, 15.264], [4.978, 10.214, 15.841], [3.701, 8.538, 17.396], [10.32, 6.926, 14.119], [8.705, 0.056, 19.424], [5.086, 2.884, 13.769], [6.559, 8.495, 17.026]]}, "notes_on_the_results": {"known_limit": "Where our DFT code holds a lanthanide's 4f shell in the core, it uses pslibrary's PAW files with an added f projector. That projector was set by agreement with VASP, so a repeat in VASP isn't wholly independent. "}, "run_times": ["melt and quench of 2 cells with the learned potential PET-MAD, 64 runs (164 atoms): 2,412 to 5,199 s each on 4 vCPUs (AMD EPYC, Intel Xeon).", "r²SCAN relaxation in our DFT code, 128 runs (164 atoms): 117 to 1,041 s each on 16 vCPUs (AMD EPYC, Intel Xeon).", "HSE06 single point in our DFT code, 4 runs (164 atoms): 493 to 879 s each on 16 vCPUs (AMD EPYC, Intel Xeon)."]}